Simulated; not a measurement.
{"formula": "RuO2", "space_group": "P4_2/mnm", "property": "lattice thermal conductivity", "of": {"temperature_K": 300}, "method": {"name": "the phonons' Boltzmann equation with three-phonon, four-phonon and isotope scattering but none by electrons or spins, and wave-like tunnelling between branches, on forces from r²SCAN", "program": "The DFT code, phono3py 4.13 and FourPhonon 1.3, with our own scripts for the force constants", "known_error": "In our test on six metals, against the lattice's part in published calculations that have the electrons' scattering, three came within 15% and three were about 2 to 4 times too high, and four carbides and nitrides that we checked for their high values were 4 to 9 times too high."}, "notes": ["The conductivity is a mean over directions, for the perfect lattice as it is at 0 K, whether or not that survives to this temperature.", "The force constants were fitted to the forces in 108 randomly displaced supercells, without the long-range forces of Born charges, which need a gap.", "The forces are those of its antiferromagnetic order at 0 K. Heat that the spins carry is left out, and so is their scattering of phonons.", "In r²SCAN the crystal has no gap, or one of under 0.1 eV. Heat that electrons carry, which is most of a good metal's, is left out, and so is their scattering of phonons. In our test, InAs, InSb and black phosphorus, whose calculated gaps are under 0.1 eV, came within 13% of their measured conductivities. Cu, TiC and θ-TaN came within 15% of the lattice's part in published calculations that have that scattering, but W was 4 times as high. Al was about 2 to 3.5 times as high as published even without it.", "The strongest bonds set the cubic forces' share, which says little of a loosely held atom.", "The carriers' medians are weighted by the heat that each mode carries, and that of the free path needn't be the product of the other two. These medians follow whichever modes still carry the heat, so more scattering can raise them.", "Branches are counted from the lowest at each wavevector.", "The phonons' mesh has 2,057 wavevectors, and a listed mode's share of the heat is that of all its equivalent wavevectors together. The modes nearest Γ also stand for the longer waves that the mesh misses, so their shares, and those of the lowest frequencies, depend on the mesh.", "The grains' walls are taken to scatter every phonon.", "The heat capacity and the diffusivity too are the vibrations' alone.", "The supercells' electrons are smeared by 0.2 eV, which weakens any anomaly that comes from the Fermi surface.", "Wavevectors q are in the reciprocal axes of the conventional cell.", "The remaining notes are on the crystal's structure and ground state.", "Without a U, r²SCAN can turn an insulating oxide or halide with moments into a metal.", "r²SCAN can give a metal moments that are too large, or that the real one lacks, and can choose the wrong order."], "caution": "Some of these results are doubtful; see the notes after them.", "structure": {"cell": {"a": 4.497, "c": 3.11}, "sites": [["Ru", "2a", 0, 0, 0], ["O", "4f", 0.3045, 0.3045, 0]], "relaxed_in": "r²SCAN", "starting_structure": "a measured one from the Crystallography Open Database"}, "values": {"conductivity_W_per_m_K": 56, "conductivity_by_axis_W_per_m_K": {"a": 43, "b": 43, "c": 81}, "isotopically_pure_conductivity_W_per_m_K": 59, "conductivity_in_100_nm_grains_W_per_m_K": 26, "lattice_thermal_diffusivity_mm2_per_s": 19, "isochoric_heat_capacity_MJ_per_m3_K": 2.86, "heat_carriers": {"median_free_path_nm": 110, "median_speed_km_per_s": 4.2, "median_lifetime_ps": 20, "percent_of_heat_capacity_that_carries_half_the_heat": 1.5}, "frequency_below_which_heat_is_carried_cm-1": {"50%": 102, "90%": 244}, "percent_of_heat_by_frequency_cm-1": {"0 to 50": 21, "50 to 100": 29, "100 to 150": 18, "150 to 200": 14, "200 to 250": 9, "250 to 300": 5, "over 300": 5}, "percent_of_heat_by_branch": {"1": 33, "2": 20, "3": 26, "4": 8, "5": 5, "6": 3, "7 to 18": 4}, "modes_that_carry_the_most_heat": [{"branch": 3, "at": "q = (1/11, 0, 1/17)", "equivalent_wavevectors": 8, "frequency_cm-1": 74, "speed_km_per_s": 8.1, "lifetime_ps": 92, "percent_of_heat": 4.3}, {"branch": 1, "at": "q = (1/11, 0, 0)", "equivalent_wavevectors": 4, "frequency_cm-1": 28, "speed_km_per_s": 4.2, "lifetime_ps": 460, "percent_of_heat": 3.5}, {"branch": 3, "at": "q = (1/11, 0, 0)", "equivalent_wavevectors": 4, "frequency_cm-1": 45, "speed_km_per_s": 6.6, "lifetime_ps": 180, "percent_of_heat": 3.4}, {"branch": 1, "at": "q = (0, 0, 1/17)", "equivalent_wavevectors": 2, "frequency_cm-1": 29, "speed_km_per_s": 4.6, "lifetime_ps": 740, "percent_of_heat": 3.1}, {"branch": 2, "at": "q = (0, 0, 1/17)", "equivalent_wavevectors": 2, "frequency_cm-1": 29, "speed_km_per_s": 4.6, "lifetime_ps": 740, "percent_of_heat": 3.1}, {"branch": 1, "at": "q = (1/11, 1/11, 1/17)", "equivalent_wavevectors": 8, "frequency_cm-1": 38, "speed_km_per_s": 3.8, "lifetime_ps": 300, "percent_of_heat": 2.9}, {"branch": 3, "at": "q = (0, 0, 1/17)", "equivalent_wavevectors": 2, "frequency_cm-1": 56, "speed_km_per_s": 8.7, "lifetime_ps": 140, "percent_of_heat": 2.0}, {"branch": 3, "at": "q = (1/11, 1/11, 1/17)", "equivalent_wavevectors": 8, "frequency_cm-1": 93, "speed_km_per_s": 7.8, "lifetime_ps": 39, "percent_of_heat": 1.5}], "heat_capacity_weighted_anharmonic_linewidth_percent_of_frequency": 0.52, "cubic_forces_at_classical_thermal_displacements_percent_of_harmonic": 14, "four_phonon_percent_of_heat_carrying_phonons_scattering": 3, "tunnelling_percent_of_conductivity": 0}, "ground_state": {"method": "r²SCAN", "program": "dft", "energy_above_hull_meV_per_atom": 0, "magnetic_order": "antiferromagnetic"}, "notes_on_the_results": {"notes": ["Its phonons live so long that scattering by electrons, which is left out, may well dominate. So the conductivity may be several times too high, and fall too fast with temperature.", "The conductivity would be 3% higher without four-phonon scattering, and unchanged in the relaxation-time approximation.", "Our own correction for the longest sound waves, which phono3py's mesh samples poorly, gives 11% of the conductivity.", "The fitted force constants give no imaginary phonon.", "Its harmonic spectrum, by frozen waves, isn't settled, since shifts of the atoms by about 0.003 Å changed the energy or the moments by more than harmonic forces allow. So its stability isn't known, and the same may have spoilt the numbers here.", "The remaining notes are on the crystal's structure and ground state.", "The ground state leaves out spin–orbit coupling, which is strong on Ru, and can change or remove the moments, and with them the order and any gap."]}, "run_times": {"this_property": ["Drawing of randomly displaced supercells: 1 s on 4 vCPUs (AMD EPYC).", "r²SCAN single point, 112 runs (spin-polarised): from 31 s (18 atoms, 120 k-points) to 5.8 min (30 atoms, 150 k-points) on 16 vCPUs, summing to 3.3 h.", "phono3py and FourPhonon, phonon Boltzmann transport with three-phonon scattering and randomly sampled four-phonon processes, after a fit of force constants to given forces (6 atoms, 2,057 three-phonon q-points): 4.1 min on 16 vCPUs (AMD EPYC).", "Together these used 54 vCPU-hours."]}}